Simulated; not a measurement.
{"formula": "Fe2NiAl4", "space_group": "I4/mmm", "property": "magnetic moments under pressure", "method": {"name": "r²SCAN, from cells of slightly less and more volume with the shape and atoms relaxed, at 0 K", "program": "dft", "known_error": "In our tests of r²SCAN on three strongly magnetic metals, the net moment's fall with pressure was within 12% of the measured one in two of them, but three times too small in YFe₂, and in 29 crystals whose d ln m/d ln V was 1 or more, another meta-GGA found no magnetic order in half, and typically differed by a factor of two in the rest."}, "notes": ["The remaining notes are on the crystal's structure and ground state.", "r²SCAN puts the magnetic metals Cr, Fe and Co too low in energy beside many of their compounds, so one that has been made can seem unstable, most of all where that element is among its competing phases.", "r²SCAN can give a metal moments that are too large, or that the real one lacks, and can choose the wrong order."], "values": {"log_moment_slope_with_log_volume": 1.7, "hydrostatic_bulk_modulus_GPa": 124}, "structure": {"cell": {"a": 5.767, "c": 5.691}, "sites": [["Fe", "4c", 0, 0.5, 0], ["Ni", "2a", 0, 0, 0], ["Al", "8f", 0.25, 0.25, 0.25]], "relaxed_in": "r²SCAN", "starting_structure": "a calculated one from the Alexandria database"}, "ground_state": {"method": "r²SCAN", "program": "dft", "energy_above_hull_meV_per_atom": 77, "magnetic_order": "antiferromagnetic"}, "notes_on_the_results": {"notes": ["With 2% less and more volume (steps of 0.02 in ln V), and the shape and atoms relaxed, in the same magnetic order, the pressure changes by +2.57 and −2.38 GPa, which is a bulk modulus of 124 GPa. Each 1% of volume changes a by 0.34% and c by 0.32%.", "The integral of the spin density's size, which is 0.72 μB per atom, changes by −3.54% when squeezed and by +3.28% when stretched, so d ln m/d ln V is 1.70."]}, "run_times": {"this_property": ["r²SCAN relaxation in a fixed cell, 5 runs (7 atoms, 864 k-points, spin-polarised, 1 step): 6 to 18 s each on 16 vCPUs, summing to 57 s."]}}